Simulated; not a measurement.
{"formula": "Na6InSn2", "space_group": "R-3m", "property": "plasma frequency and Fermi velocity", "method": {"name": "r²SCAN", "program": "The DFT code and BoltzTraP2 26.3.1", "known_error": "In our tests on 28 metals, its plasma frequencies missed the measured ones by 13% in the median and were mostly too high, most of all in the magnets Fe and FeSn, at 1.7 and 2.6 times the measured."}, "notes": ["BoltzTraP2 interpolated the bands from 598 irreducible k-points. The sums over the Fermi surface are at 300 K, without spin–orbit coupling. The plasma frequency is Drude's, unscreened. All electrons are taken to have one mean free path λ, which isn't calculated. Correlations that make electrons heavier are left out."], "values": {"plasma_frequency_eV": 2.19, "rms_fermi_velocity_1e5_m_per_s": 3.93, "resistivity_times_mean_free_path_1e-16_ohm_m2": 43.7, "lowest_plasma_frequency_eV": 2.16, "highest_plasma_frequency_eV": 2.24, "resistivity_times_mean_free_path_along_best_axis_1e-16_ohm_m2": 43.6, "resistivity_times_mean_free_path_along_worst_axis_1e-16_ohm_m2": 43.8}, "structure": {"cell": {"a": 5.49, "c": 30.697}, "sites": [["Na", "6c", 0, 0, 0.1935], ["Na", "6c", 0, 0, 0.2964], ["Na", "6c", 0, 0, 0.418], ["In", "3a", 0, 0, 0], ["Sn", "6c", 0, 0, 0.0907]], "relaxed_in": "r²SCAN", "starting_structure": "a calculated one from the Alexandria database"}, "ground_state": {"method": "r²SCAN", "program": "dft", "energy_above_hull_meV_per_atom": 19, "magnetic_order": "none"}, "notes_on_the_results": {"notes": ["The plasma frequency is 2.16 eV in the ab plane and 2.24 along c, with a root mean square of 2.19. On their own k-mesh, these sums have 0.35 states per eV and atom at the Fermi level.", "The resistivity times λ is 43.8 × 10⁻¹⁶ Ω m² in the ab plane and 43.6 along c, with a harmonic mean of 43.7."]}, "run_times": {"this_property": ["r²SCAN single point with band energies (9 atoms, 196 k-points, bands at 42 k-points): 9 s on 4 vCPUs (Intel Xeon).", "r²SCAN single point with band energies, 6 runs (9 atoms, 196 k-points): from 5 s (bands at 264 k-points) to 21 s (bands at 320 k-points) on 16 vCPUs, summing to 68 s.", "BoltzTraP2, band interpolation and Boltzmann transport, 4 runs (9 atoms, 4 bands): from 3 s (42 irreducible k-points) to 4 s (598 irreducible k-points) on 4 vCPUs (AMD EPYC), summing to 14 s.", "Together these used 20 vCPU-minutes."]}}